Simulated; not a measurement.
{"formula": "Y2HfN3", "space_group": "Immm", "property": "electron–phonon coupling and superconductivity", "method": {"name": "Harmonic phonons and their coupling to the electrons by linear response in PBEsol, with spin–orbit coupling, and then the isotropic Eliashberg equations, with an assumed μ* of 0.13, the conventional value (arXiv:cond-mat/9604124), which we take at the phonons' root mean square energy", "program": "dft", "known_error": "In our tests on 11 heavy superconductors it gave 0.4 to 3.4 times the measured transition temperatures, and typically 0.8 times."}, "notes": ["The mesh of phonons stands for a supercell 12 Å wide. The electrons' smearing of 0.4 eV, with which the phonons were calculated, can hide a weak charge-density wave. For the sums over the Fermi surface, the phonons and their coupling were interpolated onto a much denser mesh.", "A transition temperature of zero means that none was found down to 0.1 K.", "Our own script gets the gap at 0 K, which is Δ and not 2Δ, from the isotropic transition by Mitrović's fit, the coherence length from that gap, and the penetration depth from λ and the plasma energy, as means over directions for a crystal without defects.", "It's in PBEsol since we don't run r²SCAN's linear response with spin–orbit coupling."], "caution": "Some of these results are doubtful; see the notes after them.", "values": {"electron_phonon_coupling_lambda": 0.37, "lambda_by_the_element_that_moves": {"Y": 0.1, "Hf": 0.07, "N": 0.2}, "three_lowest_branches_share_of_lambda_percent": 19, "most_strongly_coupled_share_of_the_zone_that_gives_half_of_lambda_percent": 41, "superconducting_temperature_K": 0.33, "superconducting_temperature_at_other_mu_star_K": {"0.10": 0.92, "0.16": 0}, "superconducting_temperature_anisotropic_K": 0.36, "superconducting_temperature_by_mcmillans_formula_K": 0.41, "superconducting_temperature_by_allen_and_dynes_formula_K": 0.41, "superconducting_gap_meV": 0.05, "london_penetration_depth_nm": 44, "coherence_length_nm": 2700, "sommerfeld_coefficient_with_phonon_enhancement_mJ_per_K2_per_mol_of_formula_units": 3.4, "states_of_both_spins_at_fermi_level_per_eV_per_atom": 0.18, "plasma_energy_eV": 5.3, "root_mean_square_fermi_speed_1e6_m_per_s": 0.89, "coupling_weighted_logarithmic_mean_phonon_energy_meV": 34, "coupling_weighted_root_mean_square_phonon_energy_meV": 44, "lambda_times_mean_square_phonon_energy_meV2": 710, "phonon_energy_below_which_half_of_lambda_lies_meV": 45, "highest_phonon_energy_meV": 71}, "structure": {"cell": {"a": 3.338, "b": 4.76, "c": 10.132}, "sites": [["Y", "4i", 0, 0, 0.3331], ["Hf", "2a", 0, 0, 0], ["N", "2d", 0.5, 0, 0.5], ["N", "4j", 0.5, 0, 0.152]], "relaxed_in": "r²SCAN", "starting_structure": "a calculated one, made by putting other elements into a structure from the Materials Project or the Crystallography Open Database and relaxing it with the learned potential PET-OMat"}, "ground_state": {"method": "r²SCAN", "program": "dft", "energy_above_hull_meV_per_atom": 22, "magnetic_order": "none"}, "notes_on_the_results": {"notes": ["The values aren't for the structure given, but for the one to which it relaxes again in PBEsol without spin–orbit coupling, where its volume is 2.1% smaller.", "The anisotropic transition temperature is from equations that let the gap vary over the Fermi surface, and follow the density of states away from the Fermi level. At a quarter of that temperature, the middle 90% of the states at the Fermi level have gaps of 0.036 to 0.065 meV, a spread of 56% of their mean. With a transition under 1 K, that spread is unsure, and isn't among the values.", "With an eighth of the points on the mesh for the Fermi surface, λ comes out within 1%, and the transition within 0.1 K. The full mesh's density of states is within 3% of the converged one. The phonons' own mesh wasn't refined. At q = (0, 0.5, 0.5) and q = (0.5, 0, 0.5) in the reciprocal axes of the cell that is given, where a distortion would double the primitive cell, the phonons are merely interpolated, so an instability there could be missed.", "The remaining notes are on the crystal's structure and ground state.", "Another structure of this formula, one from OQMD in space group P-3m1, lies 13 meV per atom below the crystal."]}, "run_times": {"this_property": ["PBEsol single point, 2 runs (6 atoms): 5 s (128 k-points) and 12 s (1,125 k-points) on 4 vCPUs (Intel Xeon).", "PBEsol relaxation (6 atoms, 480 k-points, 6 steps): 11 s on 4 vCPUs (Intel Xeon).", "PBEsol+SOC DFPT electron–phonon coupling with its ground state, Boltzmann resistivity and Eliashberg equations (6 atoms, 432 k-points, 16-point q-mesh, 8,192-point fine k- and q-mesh): 2.9 h on 60 vCPUs (Intel Xeon).", "Together these used 175 vCPU-hours."]}}